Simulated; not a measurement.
{"formula": "CoP2", "space_group": "P2_1/c", "property": "Seebeck coefficient against doping and temperature", "of": {"carriers": "holes"}, "method": {"name": "Boltzmann equation at a constant relaxation time, on r²SCAN's bands with spin–orbit coupling", "program": "The DFT code and BoltzTraP2 26.3.1", "known_error": "In our tests on 18 doped crystals with gaps under 1 eV in r²SCAN, it missed 76 measured coefficients by 24 μV/K in the median, and nine in ten by under 100."}, "notes": ["BoltzTraP2 interpolated the bands from 592 k-points that symmetry leaves distinct, and misses further points near the edges by about 2 meV.", "The undoped values hang on the gap, and the coefficient above all on the assumption that electrons and holes have the same relaxation time. At 300 K they hold only for a perfect crystal, since a real one's defects can outnumber so few carriers. At 300 K the coefficient can be tens of μV/K off, since the sums count no state over 18 kT from the Fermi level.", "Each mass is that of one parabolic band with as many holes and the same conductivity or Seebeck coefficient. Those are of the holes alone, and count the undoped crystal's own among them.", "The values without an axis are for grains of all orientations side by side. In so low a symmetry the axes are the conductivity's principal ones, which are found anew at each doping and temperature.", "While one sign of carrier conducts, the coefficient depends on how the relaxation time changes with energy, and not on its length. The second set of values has scattering in proportion to the density of states, which in doped crystals missed measurements by more, nearly always falling short, and sometimes had the wrong sign.", "Doping only moves the Fermi level in the static crystal's bands, which is crude at 10²¹ per cm³. Phonon drag and polarons are left out, and whether the crystal can be so doped or so heated isn't calculated."], "caution": "Some of these results are doubtful; see the notes after them.", "structure": {"cell": {"a": 5.519, "b": 5.523, "c": 5.586, "beta": 114.34}, "sites": [["Co", "4e", 0.2279, 0.0019, 0.2123], ["P", "4e", 0.1607, 0.1279, 0.8187], ["P", "4e", 0.3424, 0.6262, 0.1327]], "relaxed_in": "r²SCAN", "starting_structure": "a measured one from the Crystallography Open Database"}, "values": {"net_doping_per_cm3": [1e+18, 1e+19, 1e+20, 1e+21], "seebeck_coefficient_microvolt_per_K": {"300 K": [475, 283, 137, 73], "600 K": [293, 421, 255, 122], "900 K": [60, 172, 308, 157]}, "seebeck_coefficient_with_scattering_by_density_of_states_microvolt_per_K": {"300 K": [401, 209, 49, 20], "600 K": [426, 309, 131, 35], "900 K": [251, 268, 195, 61]}, "seebeck_coefficient_by_axis_microvolt_per_K": {"best conducting": {"300 K": [466, 272, 118, 54], "600 K": [257, 386, 218, 97], "900 K": [-33, 89, 268, 133]}, "second": {"300 K": [488, 297, 157, 90], "600 K": [288, 482, 312, 142], "900 K": [141, 238, 349, 175]}, "third": {"300 K": [507, 317, 186, 83], "600 K": [410, 454, 282, 133], "900 K": [207, 291, 336, 169]}}, "conductivity_over_relaxation_time_1e18_per_ohm_m_s": {"300 K": [0.046, 0.45, 4.1, 34], "600 K": [0.086, 0.39, 3.7, 31], "900 K": [0.82, 0.9, 3.2, 27]}, "conductivity_over_relaxation_time_by_axis_1e18_per_ohm_m_s": {"best conducting": {"300 K": [0.095, 0.94, 7.9, 43], "600 K": [0.15, 0.68, 6.0, 38], "900 K": [1.3, 1.4, 4.6, 32]}, "second": {"300 K": [0.023, 0.23, 2.3, 33], "600 K": [0.059, 0.25, 2.6, 31], "900 K": [0.65, 0.74, 2.8, 28]}, "third": {"300 K": [0.019, 0.19, 2.1, 26], "600 K": [0.049, 0.24, 2.4, 24], "900 K": [0.47, 0.56, 2.3, 21]}}, "undoped_seebeck_coefficient_microvolt_per_K": {"300 K": 242, "600 K": 97, "900 K": 46}, "undoped_seebeck_coefficient_with_scattering_by_density_of_states_microvolt_per_K": {"300 K": 897, "600 K": 423, "900 K": 247}, "undoped_seebeck_coefficient_by_axis_microvolt_per_K": {"best conducting": {"300 K": 287, "600 K": 49, "900 K": -48}, "second": {"300 K": -71, "600 K": 96, "900 K": 128}, "third": {"300 K": 416, "600 K": 259, "900 K": 196}}, "undoped_conductivity_over_relaxation_time_1e18_per_ohm_m_s": {"300 K": 0.00011, "600 K": 0.072, "900 K": 0.81}, "undoped_conductivity_over_relaxation_time_by_axis_1e18_per_ohm_m_s": {"best conducting": {"300 K": 0.00022, "600 K": 0.13, "900 K": 1.3}, "second": {"300 K": 5.9e-05, "600 K": 0.05, "900 K": 0.65}, "third": {"300 K": 4.9e-05, "600 K": 0.038, "900 K": 0.47}}, "undoped_carriers_of_each_sign_per_cm3": {"300 K": 1500000000000000.0, "600 K": 1.2e+18, "900 K": 1.5e+19}, "fermi_level_below_the_valence_band_top_eV": {"300 K": [-0.08, -0.01, 0.08, 0.23], "600 K": [-0.19, -0.1, 0.03, 0.21], "900 K": [-0.2, -0.18, -0.05, 0.17]}, "conductivity_mass_in_electron_masses": {"300 K": [0.62, 0.62, 0.68, 0.83], "600 K": [0.73, 0.73, 0.77, 0.91], "900 K": [0.88, 0.88, 0.9, 1.1]}, "seebeck_mass_in_electron_masses": {"300 K": [0.87, 0.89, 1.2, 2.5], "600 K": [1.4, 1.4, 1.6, 2.3], "900 K": [1.9, 1.9, 1.9, 2.2]}, "highest_power_factor_over_relaxation_time_1e10_W_per_m_K2_s": {"300 K": 18, "600 K": 46, "900 K": 66}, "doping_at_that_power_factor_per_cm3": {"300 K": 1e+21, "600 K": 9e+20, "900 K": 1e+21}, "seebeck_coefficient_at_that_power_factor_microvolt_per_K": {"300 K": 74, "600 K": 126, "900 K": 157}, "with_a_coefficient_of_at_least_100_microvolt_per_K": {"highest_power_factor_over_relaxation_time_1e10_W_per_m_K2_s": {"300 K": 14}, "doping_at_that_power_factor_per_cm3": {"300 K": 4e+20}, "seebeck_coefficient_at_that_power_factor_microvolt_per_K": {"300 K": 100}}, "gap_of_these_bands_eV": 0.56}, "ground_state": {"method": "r²SCAN", "program": "dft", "energy_above_hull_meV_per_atom": 0, "magnetic_order": "none"}, "notes_on_the_results": {"notes": ["The undoped crystal's own electrons and holes change the coefficient by 10 μV/K or more up to 10¹⁹ per cm³ at 600 K and up to 10²⁰ at 900 K, and the second set's often at heavier doping and lower temperature too. Those values hang on the gap, and on giving electrons and holes the same relaxation time. r²SCAN usually makes a gap too narrow. HSE06 gives these bands a gap of 0.77 eV.", "The bands have a gap of 0.56 eV, against a gap of 0.56 eV without spin–orbit coupling.", "Within 0.3 eV of their top, the valence bands have maxima at the zone-boundary point k = (0.5, 0, 0) (one valley), at a point near k = (0.17, 0, 0.35) (2 valleys, 0.10 eV lower), at the zone-boundary point k = (0.5, 0.5, −0.5) (one valley, shared by 2 bands, 0.17 eV lower) and at a point near k = (0.15, 0.4, −0.53) (4 valleys, 0.23 eV lower). Here k is in the reciprocal axes of the conventional cell. Valleys with a barrier of under 15 meV between them count as one.", "The highest power factor is sought among the dopings of 10¹⁷ to 10²¹ per cm³ that give the coefficient the carriers' own sign, and leave the Fermi level within 0.5 eV of the gap. At 900 K it is still rising at one of those limits. At 300 K its coefficient is under 100 μV/K in size, so the carriers' own conduction of heat would leave a poor thermoelectric.", "The remaining notes are on the crystal's structure and ground state.", "Learned potentials relaxed some other structures of this formula and put them higher, and DFT didn't calculate them, so one may still be lower.", "At its size, the gap in r²SCAN is typically 20 to 40% too narrow, by our tests, and can be under half the real one."]}, "run_times": {"this_property": ["r²SCAN+SOC single point with band energies, 3 runs (12 atoms, 128 k-points): from 19 s (bands at 77 k-points) to 65 s (bands at 294 k-points) on 16 vCPUs (AMD EPYC), summing to 2.2 min.", "BoltzTraP2, band interpolation and Boltzmann transport (12 atoms, 10 bands, 592 irreducible k-points): 11 s on 4 vCPUs (AMD EPYC).", "BoltzTraP2, band interpolation and search for valleys (12 atoms, 10 bands, 592 irreducible k-points): 7 s on 4 vCPUs (AMD EPYC).", "Together these used 36 vCPU-minutes."]}}